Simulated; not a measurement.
{"formula": "C21H13CdNO4", "space_group": "P-1", "property": "band gap", "method": {"name": "HSE06, without phonons or spin–orbit coupling, but for the values that name the coupling", "program": "dft", "known_error": "In our tests on 150 semiconductors to which it gave 1 to 4 eV, HSE06 missed the measured gap by 0.3 eV on average, and was up to about 1 eV too narrow in ionic ones."}, "notes": ["Coordinates of k are in the reciprocal axes of the conventional cell."], "values": {"band_gap_eV": 3.54, "gap_type": "indirect", "valence_top_at": "zone-boundary point k = (0.5, −0.5, 0.5)", "conduction_bottom_at": "Γ", "least_direct_gap_eV": 3.59, "least_direct_gap_at": "Γ", "band_gap_with_spin_orbit_eV": 3.54}, "structure": {"cell": {"a": 7.675, "b": 10.469, "c": 11.573, "alpha": 111.43, "beta": 94.89, "gamma": 106.32}, "sites": [["N", "2i", 0.1622, 0.3448, 0.1148], ["H", "2i", 0.0319, 0.327, 0.3797], ["H", "2i", 0.0654, 0.4766, 0.2534], ["H", "2i", 0.1093, 0.0973, 0.2994], ["H", "2i", 0.1701, 0.2544, 0.718], ["H", "2i", 0.209, 0.9236, 0.1279], ["H", "2i", 0.2861, 0.2551, 0.9052], ["H", "2i", 0.317, 0.8608, 0.9281], ["H", "2i", 0.3002, 0.7251, 0.7247], ["H", "2i", 0.3776, 0.1502, 0.5907], ["H", "2i", 0.3605, 0.0296, 0.8175], ["H", "2i", 0.3636, 0.7241, 0.517], ["H", "2i", 0.4176, 0.9618, 0.3989], ["H", "2i", 0.4781, 0.6183, 0.3228], ["Cd", "2i", 0.2576, 0.5198, 0.0392], ["C", "2i", 0.0509, 0.1654, 0.6512], ["C", "2i", 0.0786, 0.0581, 0.5446], ["C", "2i", 0.079, 0.2915, 0.2914], ["C", "2i", 0.0998, 0.3773, 0.221], ["C", "2i", 0.1224, 0.1662, 0.2476], ["C", "2i", 0.126, 0.8418, 0.33], ["C", "2i", 0.1586, 0.7267, 0.2201], ["C", "2i", 0.1841, 0.1254, 0.1325], ["C", "2i", 0.2039, 0.2193, 0.0676], ["C", "2i", 0.2263, 0.9959, 0.0793], ["C", "2i", 0.2584, 0.0627, 0.5225], ["C", "2i", 0.281, 0.9579, 0.4177], ["C", "2i", 0.2683, 0.1823, 0.9534], ["C", "2i", 0.2868, 0.9613, 0.9673], ["C", "2i", 0.309, 0.0559, 0.9047], ["C", "2i", 0.3678, 0.5508, 0.8345], ["C", "2i", 0.3615, 0.6497, 0.6665], ["C", "2i", 0.3968, 0.6489, 0.5522], ["C", "2i", 0.4067, 0.5516, 0.7113], ["C", "2i", 0.4778, 0.5499, 0.4777], ["C", "2i", 0.4853, 0.4542, 0.6403], ["O", "2i", 0.0245, 0.6323, 0.1317], ["O", "2i", 0.2824, 0.6302, 0.8955], ["O", "2i", 0.324, 0.7265, 0.2213], ["O", "2i", 0.4181, 0.4647, 0.8739]], "relaxed_in": "r²SCAN+rVV10", "starting_structure": "a measured one from the Crystallography Open Database"}, "ground_state": {"method": "r²SCAN+rVV10", "program": "dft", "energy_above_hull_meV_per_atom": 168, "band_gap_eV": 2.9, "magnetic_order": "none"}, "notes_on_the_results": {"notes": ["Spin–orbit coupling doesn't change the gap in r²SCAN on this structure, and so is taken not to change HSE06's."]}, "run_times": {"this_property": ["HSE06 single point with band energies (80 atoms, 12 k-points, bands at 7 k-points): 50 s on 32 vCPUs (AMD EPYC).", "r²SCAN single point, 2 runs (80 atoms): 12 s (12 k-points) and 26 s (60 k-points) on 16 vCPUs (AMD EPYC).", "r²SCAN single point with band energies, 2 runs (80 atoms, 12 k-points): 22 s (bands at 36 k-points) and 30 s (bands at 64 k-points) on 16 vCPUs (AMD EPYC).", "r²SCAN+SOC single point with band energies (80 atoms, 12 k-points, with a search for the band edges over many further k-points): 44 s on 16 vCPUs (AMD EPYC).", "Together these used 62 vCPU-minutes.", "Of these, the runs added for a study of the band edges with spin–orbit coupling (methods run: r²SCAN, r²SCAN+SOC) used 36 vCPU-minutes.", "A calculation may also rest on runs that weren't added for it."]}}